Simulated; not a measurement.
{"formula": "Ca2Hg", "space_group": "Pnma", "property": "optical response and colour of a metal", "method": {"name": "r²SCAN", "program": "dft", "known_error": "In our tests on 21 metals, its reflectance near 633 nm missed the measured one by 4 percentage points in the median, but by 19 to 28 in copper, TiN and AuAl₂, and in an earlier test by 38 in VN."}, "notes": ["The spectrum is that of independent particles, without local fields or spin–orbit coupling. The free electrons' damping isn't calculated, but taken as 0.1 eV. The transitions between bands are smeared by 0.1 eV, and their lifetimes, which would smooth peaks and dips, are left out.", "A reflectance is a flat surface's at normal incidence, and the colour is that of its mirror reflection in daylight. They and ε are means over polarisations. The film is free-standing and has that mean ε, and the sunlight is AM1.5G. The sphere is far smaller than the wavelength, and a value for a range is a mean over photon energy.", "The lowest plasmon is taken as the first energy at which ε₁ rises through zero with an ε₂ under 2, or under 5 if that zero is sharp. The strongest peak of energy loss can lie far higher."], "caution": "The crystal's structure or ground state is in some doubt; see the notes after the results.", "values": {"unscreened_plasma_energy_of_free_electrons_eV": 2.91, "least_unscreened_plasma_energy_over_polarisations_eV": 2.22, "polarisation_of_plasmon_and_onset": "along b", "lowest_plasmon_eV": 7.54, "interband_onset_eV": null, "reflectance_percent": {"450 nm": 68, "550 nm": 67, "633 nm": 67, "650 nm": 67}, "permittivity_at_633_nm": {"ε1": -9.9, "ε2": 11}, "interband_ε2": {"0.5 eV": 58, "0.75 eV": 38, "1 eV": 26, "1.25 eV": 26, "1.5 eV": 19, "2 eV": 11, "3 eV": 2.3, "5 eV": 3.2}, "plasmonic_quality_−ε1/ε2_at_633_nm": 0.87, "colour_CIELAB": {"L*": 85, "a*": -1, "b*": 0, "C*": 1}, "sunlight_absorbed_by_an_opaque_piece_percent": 34, "daylight_through_a_10_nm_film_percent": 41, "width_of_hyperbolic_range_eV": 0.0, "absorption_of_a_small_sphere_in_water_um2_per_um3": {"400 to 700 nm": 48, "700 to 1350 nm": 6.0}, "mean_interband_ε2_from_800_to_2500_nm": 31}, "structure": {"cell": {"a": 7.719, "b": 4.919, "c": 9.861}, "sites": [["Ca", "4c", 0.0265, 0.25, 0.1761], ["Ca", "4c", 0.1506, 0.25, 0.5697], ["Hg", "4c", 0.2459, 0.25, 0.8819]], "relaxed_in": "r²SCAN", "starting_structure": "a calculated one from the Materials Project"}, "ground_state": {"method": "r²SCAN", "program": "dft", "energy_above_hull_meV_per_atom": 0, "magnetic_order": "none"}, "notes_on_the_results": {"notes": ["The free electrons' plasma energy is 2.91 eV (2.3 along a, 3.9 along b and 2.2 along c). The plasmon is given for light polarised along b, where the crystal conducts best. That polarisation's ε₁ first rises through zero at 3.25 eV, but with an ε₂ of 2.1 that is too damped to count as a plasmon. With such a loss a zero counts only if its width is under a fifth of its energy, and this one's width is 0.68 eV. The lowest zero that is sharp, or has little loss, is the plasmon at 7.54 eV. By axis, the lowest plasmons are: 7.51 eV (a zero at 4.48 eV is too damped) along a, 7.54 eV (a zero at 3.25 eV is too damped) along b and 7.54 eV (a zero at 0.15 eV is too damped) along c.", "Up to 8 eV, the mean ε₂ of the transitions between bands has local peaks of 3.4 at 3.9 eV and 4.5 at 5.5 eV. For light polarised along b, the ε₂ of the transitions between bands is already over 1 at 0.3 eV, the lowest energy that is looked at, so no onset is given. A clear window, in which it stays under 1 just above the plasmon, is looked for only where the plasmon lies under 5 eV.", "At 633 nm, depending on the polarisation, it reflects 68% along a, 68% along b and 65% along c, a contrast of 2 points by the unrounded values.", "Between 0.5 and 5 eV, a small sphere of it in water absorbs with its most prominent peak at 3.02 eV, where its cross-section for each volume is 110 μm² per μm³ and ε is −4.0 + 2.5i for the polarisation that absorbs most. The sphere's plasmon needs ε₁ near −3.5 and a small ε₂.", "From 3.25 eV to 4.04 eV, ε₁ is negative for one polarisation and positive for another, and that is the widest of several such stretches. But to count as hyperbolic it has to be larger in size than ε₂ in both, and no such range is 0.05 eV wide. Within that stretch it comes nearest at 3.68 eV, where ε is −1.1 + 2.7i along a, 1.2 + 3.9i along b and −0.73 + 2.8i along c.", "The remaining notes are on the crystal's structure and ground state.", "Learned potentials relaxed some other structures of this formula and put them higher, and DFT didn't calculate them, so one may still be lower."]}, "run_times": {"this_property": ["r²SCAN single point with independent-particle optics (12 atoms, 168 k-points, 141 empty bands): 57 min on 4 vCPUs (AMD EPYC)."]}}